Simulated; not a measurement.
{"formula": "Mn2Ni9Sn", "space_group": "P4/mmm", "property": "orbital make-up of the electronic states", "method": {"name": "r²SCAN, with Löwdin's projections of the states", "program": "our DFT code", "known_error": "In our tests on 61 crystals, our DFT code and VASP agreed within 0.05 eV on a centre and 1 point on a share nine times in ten, but another choice of orbitals often changes a share by 10 to 60% of itself, and typically moves a centre by 0.1 eV, or by 0.3 for an early metal's d and 0.7 for a metal's p."}, "notes": ["Our DFT code projects the states on free atoms' orbitals, made orthogonal by Löwdin's method, and our own script averages over energy, so counts and shares are approximate.", "A shell's centre is the mean energy of the middle 80% of its filled states, over all its element's atoms, and its marks are the means around their 10% and 90% points. Its count includes its share of the bonds, so a formally empty shell has one too.", "Energies are from the Fermi level, and states are counted down to −12 eV, or −17 for Sn 5s and Sn 5p. A shell may have gaps between its marks, so its centre is a mean and needn't be a level. Weight in a distant band can pull a mark far out, and the centre too.", "Densities of states are of both spins, and are converged to about 5%, except beside narrow peaks and in dips. Those at the Fermi level are averaged over about 0.1 eV, so beside a steep edge they take in its tail.", "The rest of the states lies in shells that aren't named, such as most elements' outer s, or in no orbital, as between the atoms. Most metals' empty p shells aren't projected on, so their neighbours' counts and shares take in part of that weight.", "These states are calculated without spin–orbit coupling, which would split Sn 5p.", "The remaining notes are on the crystal's structure and ground state.", "r²SCAN can give a metal moments that are too large, or that the real one lacks, and can choose the wrong order."], "structure": {"cell": {"a": 3.609, "c": 10.738}, "sites": [["Mn", "2g", 0, 0, 0.3387], ["Ni", "1c", 0.5, 0.5, 0], ["Ni", "2e", 0, 0.5, 0.5], ["Ni", "2h", 0.5, 0.5, 0.3367], ["Ni", "4i", 0, 0.5, 0.1767], ["Sn", "1a", 0, 0, 0]], "relaxed_in": "r²SCAN", "starting_structure": "a calculated one from the Alexandria database"}, "values": {"filled_shells": {"Mn 3d": {"electrons_per_atom": 5.7, "centre_eV": -2.59, "lower_mark_eV": -4.6, "upper_mark_eV": -0.8}, "Ni 3d": {"electrons_per_atom": 8.8, "centre_eV": -2.07, "lower_mark_eV": -3.9, "upper_mark_eV": -0.8}, "Sn 5s": {"electrons_per_atom": 1.5, "centre_eV": -8.71, "lower_mark_eV": -10.9, "upper_mark_eV": -3.1}, "Sn 5p": {"electrons_per_atom": 3.1, "centre_eV": -4.65, "lower_mark_eV": -7.3, "upper_mark_eV": -1.6}}, "states_at_the_fermi_level_per_eV_per_atom": 0.52, "mean_states_per_eV_per_atom_in_ranges_from_the_fermi_level": {"−1.5 to 0 eV": 1.88, "−0.3 to 0 eV": 0.57, "0 to 0.3 eV": 0.55, "0 to 1.5 eV": 0.45}, "shares_at_the_fermi_level_percent": {"Ni 3d": 75, "Mn 3d": 6, "Sn 5p": 4, "Sn 5s": 1, "the rest": 14}, "states_at_the_fermi_level_per_eV_per_atom_of_its_element": {"Mn 3d": 0.2, "Ni 3d": 0.52, "Sn 5s": 0.046, "Sn 5p": 0.23}}, "ground_state": {"method": "r²SCAN", "program": "our DFT code", "energy_above_hull_meV_per_atom": 15, "magnetic_order": "ferromagnetic"}, "notes_on_the_results": {"notes": ["Within 1.5 eV of the Fermi level the density of states, per eV and atom and averaged over about 0.1 eV, is highest (3.10) at −1.00 eV. Within 1.5 eV of the Fermi level it is lowest (0.28) at +0.75 eV."]}, "run_times": {"this_property": ["Our DFT code, r²SCAN single point with density of states (12 atoms, 400 k-points, 1,944-point k-mesh for the density of states, spin-polarised): 1.9 min on 16 vCPUs (Intel Xeon)."]}}